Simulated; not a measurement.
{"formula": "Cd", "space_group": "P6_3/mmc", "property": "the elastic constants, and the bulk, shear and Young's moduli", "method": {"name": "small strains, starting from the crystal as relaxed in LDA", "program": "our DFT code", "run_in": "LDA", "as_run": ["Our DFT code strained the relaxed crystal, in LDA."], "by_quantity": ["bulk modulus: LDA, Hill's mean"], "in_general": "The cell is strained slightly along each independent direction, its atoms are relaxed, and the elastic constants are read from the stresses, in the ground state's own method and magnetic order. The moduli are Hill's means for a dense polycrystal at 0 K. They say how a perfect crystal gives at first, and nothing of when it yields or breaks. Our DFT code, VASP or ABINIT gives the forces and stresses, and our own scripts fit the constants to them. Outside our DFT code they also relax the atoms, and they correct VASP's stress for its cutoff."}, "notes": ["Our DFT code strained the relaxed crystal, in LDA."], "values": {"bulk_modulus_in_GPa": 68, "shear_modulus_in_GPa": 27, "Young's_modulus_in_GPa": 72}, "structure": {"cell": {"a": 2.919, "c": 5.407}, "sites": [["Cd", "2c", "1/3", "2/3", 0.25]], "relaxed_in": "LDA", "starting_structure": "a measured one from the Crystallography Open Database"}, "notes_on_the_results": {"notes": ["Elastic constants in GPa (atoms relaxed under strains of about 2%, x along a and y in the plane of a and b): C₁₁ = 140, C₁₂ = 60.3, C₁₃ = 51.2, C₃₃ = 64.7, C₄₄ = 22.1.", "A polycrystal, by Hill's mean: bulk modulus 68.2 GPa, shear modulus 27.1 GPa, Young's modulus 71.8 GPa, Poisson's ratio 0.32."]}, "run_times": {"this_calculation": ["Our DFT code, LDA relaxation in a fixed cell for the elastic constants, 2 runs (2 atoms, 11,760 k-points, 1 step): 4 s each on 4 vCPUs (AMD EPYC).", "Our DFT code, LDA relaxation in a fixed cell for the elastic constants, 2 runs (2 atoms, 11,760 k-points): 11 s (2 steps) and 16 s (3 steps) on 16 vCPUs (AMD EPYC).", "Together these used 7.7 vCPU-minutes."]}}